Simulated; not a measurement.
{"formula": "CaYCuSi3", "space_group": "Fmmm", "property": "plasma frequency and Fermi velocity", "method": {"name": "r²SCAN", "program": "The DFT code and BoltzTraP2 26.3.1", "known_error": "In our tests on 28 metals, its plasma frequencies missed the measured ones by 13% in the median and were mostly too high, most of all in the magnets Fe and FeSn, at 1.7 and 2.6 times the measured."}, "notes": ["BoltzTraP2 interpolated the bands from 175 irreducible k-points. The sums over the Fermi surface are at 300 K, without spin–orbit coupling. The plasma frequency is Drude's, unscreened. All electrons are taken to have one mean free path λ, which isn't calculated. Correlations that make electrons heavier are left out."], "values": {"plasma_frequency_eV": 3.2, "rms_fermi_velocity_1e5_m_per_s": 4.74, "resistivity_times_mean_free_path_1e-16_ohm_m2": 24.0, "lowest_plasma_frequency_eV": 2.52, "highest_plasma_frequency_eV": 3.81, "resistivity_times_mean_free_path_along_best_axis_1e-16_ohm_m2": 18.0, "resistivity_times_mean_free_path_along_worst_axis_1e-16_ohm_m2": 34.1}, "structure": {"cell": {"a": 8.02, "b": 8.388, "c": 13.817}, "sites": [["Ca", "8h", 0, 0.2462, 0], ["Y", "8f", 0.25, 0.25, 0.25], ["Cu", "8i", 0, 0, 0.3335], ["Si", "8i", 0, 0, 0.1704], ["Si", "16n", 0.2455, 0, 0.4142]], "relaxed_in": "r²SCAN", "starting_structure": "a calculated one from the Open Quantum Materials Database"}, "ground_state": {"method": "r²SCAN", "program": "dft", "energy_above_hull_meV_per_atom": 17, "magnetic_order": "none"}, "notes_on_the_results": {"notes": ["The plasma frequency is 3.81 eV along a, 3.12 along c and 2.52 along b, with a root mean square of 3.20. On their own k-mesh, these sums have 0.34 states per eV and atom at the Fermi level.", "The resistivity times λ is 18.0 × 10⁻¹⁶ Ω m² along a, 24.9 along c and 34.1 along b, with a harmonic mean of 24.0."]}, "run_times": {"this_property": ["r²SCAN single point with band energies, 3 runs (12 atoms, 180 k-points): from 7 s (bands at 71 k-points) to 21 s (bands at 320 k-points) on 16 vCPUs, summing to 42 s.", "BoltzTraP2, band interpolation and Boltzmann transport, 2 runs (12 atoms, 4 bands): 3 s (175 irreducible k-points) and 4 s (71 irreducible k-points) on 4 vCPUs (AMD EPYC).", "Together these used 12 vCPU-minutes."]}}